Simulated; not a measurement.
{"material": "amorphous SiO₂/largely crystalline HfO₂ with an oxide layer of Th", "family": "dipole layers between amorphous silica and largely crystalline hafnia", "design": {"dopant": "Th", "codopant": null, "share": 50}, "added_cations_1e14_per_cm2": {"Th": 7.26}, "method": "Learned potentials made this structure. NEP89 quenched the two films, and PET-MAD relaxed them, and then, with every mass set to 25 u, melted the middle of the stack at 5000 K, held it at 3200 K for 4.5 ps, cooled it to 1400 K in 9 ps and then to 100 K, and relaxed it. r²SCAN at 500 eV (PAW, Γ point, dipole correction) then relaxed it for up to 12 steps, towards 0.12 eV/Å. Atoms tagged 0 stayed where the potentials put them, and those tagged 2 moved as one body. The undoped stacks' and crystalline oxides' values were calculated beforehand in the DFT code, with the same PAW files. A threshold shift is the vacuum step of a blank, which is the same stack with a layer of HfO₂, less this stack's.", "check_against_measurements": "This method missed its check: for six elements, differences between mean shifts were 0.32 V off, where 0.25 was allowed and predicting no change gives 0.44. That supports a large change's direction, and not its size. The other quantities are unchecked. No measured shift was compared for Th.", "limits": "There is no silicon channel, gate metal or fixed charge, and the layer was put at the interface by hand. The potentials have no explicit long-range electrostatics. PET-MAD's energies favour large dipoles more than r²SCAN's do, so it probably exaggerates differences between layers. The slab's free faces can set its gap. The melt's height is fixed by an assumed volume for each oxide, which the added thickness mostly repeats.", "note": "This is one small glass. Its step scatters from glass to glass by 0.6 to 1.2 V, depending on the layer, so only the mean of many is a prediction. A state's shares are as the DFT code divides it among the atoms, and another division would give other shares.", "zero_of_the_shifts": "The blank only adds HfO₂ to HfO₂, which should shift nothing, yet its vacuum step lies 0.26 ± 0.05 V from that of the stack with no layer, for an unknown cause. So the zero of these shifts is unsure by about that much, and those from the blank were mostly more negative than the measured ones.", "threshold_shift_of_all_cells_V": {"mean": -0.469, "standard_error": 0.066, "cells": 127, "mean_from_the_stack_with_no_layer": -0.197}, "r2SCAN": {"vacuum_step_hafnia_less_silica_eV": -0.899, "slab_gap_eV": 4.4, "highest_filled_state_shares": {"O": 0.95, "Si": 0.01, "Hf": 0.02, "Th": 0.02}, "lowest_empty_state_shares": {"O": 0.39, "Si": 0.0, "Hf": 0.6, "Th": 0.01}, "threshold_shift_V": -0.067, "largest_force_left_eV_per_angstrom": 0.247, "dopants": {"Th": {"effective_coordination_number": 5.54, "oxygen_bond_angstrom": 2.334, "share_of_its_oxygens_on_Si": 0.41, "share_of_its_oxygens_on_Hf": 0.56}}, "Si_O_Si_bridges": 40, "oxygens_on_one_Si": 16, "O_O_bonds": 0}, "HSE06_on_that_structure": {"vacuum_step_hafnia_less_silica_eV": -0.988, "slab_gap_eV": 5.423}, "structure_from_the_learned_potentials": {"cell_angstrom": [10.5, 10.5, 30.0], "elements": "O Si Si Si O O O Si O O O O O O O Si O O Si Si O O Si O O Si O O Si O Si O Si O Si O O O Si O O O O O Si Si O O O Si O O O O Si O O Si O O O O O Si O Si O Si Si Si O O O O Hf O O O Hf Hf O Hf O Hf Hf O O Hf O O O O Hf O O O O Hf Hf O O O Hf O O Hf O O O O Hf O Hf Hf O O Hf Hf Hf O O O O O O O O O Hf O O Hf Hf Hf Hf O O O O Hf O O O O O Th O O Th O O Th O O O O Th O O O Th O O Th Th O Th O", "tags": "000101011001010100111011011100010111100000010000100101010111101011000101121212111112222212121112122222221121222112121211212212111121221211222111111111111111111111111111", "positions_angstrom": [[7.743, 0.365, 5.705], [9.655, 6.299, 8.324], [7.18, 1.645, 6.58], [8.266, 5.898, 11.109], [1.966, 5.513, 5.907], [5.446, 3.395, 10.948], [10.245, 7.582, 7.539], [2.027, 9.015, 10.419], [0.736, 9.952, 10.775], [6.762, 8.245, 5.511], [7.498, 1.3, 8.158], [9.384, 1.065, 10.336], [8.402, 5.485, 7.673], [2.814, 7.969, 13.559], [0.429, 5.288, 8.246], [6.834, 3.302, 11.801], [3.124, 0.401, 6.932], [3.268, 7.054, 7.67], [0.162, 7.114, 16.064], [3.972, 4.005, 11.262], [6.794, 6.573, 11.374], [9.973, 4.476, 5.954], [5.173, 6.755, 11.333], [3.23, 9.544, 11.378], [5.882, 6.712, 7.498], [7.363, 0.572, 19.675], [9.087, 6.489, 12.37], [7.231, 10.056, 10.251], [1.796, 0.036, 7.802], [5.55, 1.588, 6.381], [4.544, 6.226, 8.256], [7.672, 9.673, 15.22], [3.195, 3.532, 8.348], [9.104, 6.478, 9.842], [1.492, 3.03, 12.497], [6.512, 3.452, 13.361], [3.19, 3.17, 12.435], [1.057, 1.199, 8.696], [6.973, 10.341, 8.707], [4.412, 6.795, 5.371], [4.245, 4.676, 7.874], [9.366, 8.758, 5.52], [4.045, 2.17, 8.457], [4.267, 5.502, 11.924], [7.913, 9.271, 6.1], [8.308, 4.665, 6.276], [7.144, 5.593, 5.472], [2.264, 9.379, 8.847], [7.272, 0.484, 18.031], [2.872, 6.86, 6.092], [5.365, 10.351, 8.349], [4.731, 6.727, 9.783], [7.734, 9.245, 7.749], [1.682, 7.496, 10.772], [6.051, 6.814, 5.886], [1.143, 1.978, 11.309], [7.751, 3.126, 6.25], [8.196, 0.424, 11.214], [7.138, 6.105, 14.81], [4.218, 10.358, 13.739], [6.457, 5.843, 19.097], [1.903, 3.441, 7.336], [7.957, 4.298, 11.15], [0.908, 4.65, 6.813], [2.285, 3.472, 16.535], [3.798, 9.079, 12.854], [0.64, 10.018, 6.83], [0.274, 8.526, 6.339], [4.538, 0.976, 7.499], [0.498, 0.964, 10.249], [1.712, 7.989, 5.701], [7.399, 1.752, 11.775], [5.732, 2.534, 18.897], [2.193, 5.826, 22.807], [10.208, 2.503, 20.3], [10.166, 2.33, 22.601], [8.192, 9.694, 20.09], [2.194, 9.326, 22.81], [4.532, 2.341, 20.392], [4.967, 5.783, 20.527], [9.008, 4.358, 20.01], [10.363, 5.836, 20.474], [3.529, 5.762, 17.749], [3.66, 9.325, 24.208], [6.324, 0.582, 23.106], [7.439, 2.333, 22.808], [4.911, 5.831, 22.624], [6.324, 7.58, 23.106], [9.151, 7.362, 19.81], [4.954, 0.579, 24.58], [6.094, 4.045, 20.993], [7.77, 4.082, 24.624], [10.251, 9.263, 20.378], [3.486, 0.826, 16.531], [0.615, 0.661, 20.871], [7.436, 9.331, 22.811], [3.652, 4.337, 20.178], [3.659, 2.324, 24.208], [8.916, 2.33, 24.188], [10.208, 7.58, 24.555], [7.768, 0.583, 24.623], [10.165, 5.829, 22.601], [3.658, 5.825, 24.206], [4.911, 9.33, 22.625], [5.111, 8.012, 15.544], [8.924, 9.967, 17.121], [2.511, 7.574, 24.624], [6.132, 0.639, 20.816], [2.512, 4.075, 24.624], [4.955, 7.576, 24.581], [1.08, 0.575, 23.089], [6.1, 7.606, 21.032], [7.28, 7.772, 19.237], [1.079, 4.075, 23.086], [5.731, 9.16, 19.029], [2.511, 0.575, 24.629], [7.242, 3.85, 19.102], [8.916, 5.829, 24.188], [2.372, 4.159, 18.471], [1.358, 8.924, 19.197], [10.21, 4.077, 24.557], [0.786, 7.574, 21.099], [10.207, 0.58, 24.556], [4.955, 4.079, 24.582], [3.638, 7.383, 20.168], [4.912, 2.332, 22.625], [3.56, 0.36, 20.319], [6.015, 1.561, 15.385], [4.55, 9.172, 20.559], [1.766, 7.281, 16.416], [2.194, 2.324, 22.81], [2.453, 7.423, 18.422], [1.079, 7.576, 23.086], [8.915, 9.329, 24.188], [6.88, 4.238, 15.324], [7.438, 5.83, 22.809], [9.506, 1.055, 15.934], [0.887, 4.024, 20.977], [7.769, 7.58, 24.623], [6.324, 4.081, 23.107], [10.164, 9.33, 22.601], [10.151, 0.078, 18.564], [3.486, 9.065, 17.847], [2.039, 5.444, 14.295], [1.179, 5.803, 18.952], [3.768, 2.179, 14.891], [1.322, 2.49, 14.027], [4.859, 4.208, 15.4], [7.912, 7.849, 13.882], [3.009, 3.966, 9.944], [7.634, 3.968, 17.161], [0.025, 3.369, 16.018], [2.992, 2.329, 19.043], [0.49, 2.888, 18.452], [8.688, 3.338, 14.716], [10.152, 7.466, 14.512], [5.452, 9.808, 16.721], [10.027, 8.331, 16.894], [5.073, 8.047, 12.325], [7.47, 8.413, 17.411], [1.04, 6.551, 12.708], [8.436, 10.071, 12.564], [10.26, 5.557, 16.323], [3.691, 6.314, 15.369], [2.074, 0.416, 18.398], [0.788, 4.412, 12.131], [7.889, 1.242, 14.294], [8.245, 1.956, 19.916]]}, "structure_after_r2SCAN": {"cell_angstrom": [10.5, 10.5, 30.0], "elements": "O Si Si Si O O O Si O O O O O O O Si O O Si Si O O Si O O Si O O Si O Si O Si O Si O O O Si O O O O O Si Si O O O Si O O O O Si O O Si O O O O O Si O Si O Si Si Si O O O O Hf O O O Hf Hf O Hf O Hf Hf O O Hf O O O O Hf O O O O Hf Hf O O O Hf O O Hf O O O O Hf O Hf Hf O O Hf Hf Hf O O O O O O O O O Hf O O Hf Hf Hf Hf O O O O Hf O O O O O Th O O Th O O Th O O O O Th O O O Th O O Th Th O Th O", "tags": "000101011001010100111011011100010111100000010000100101010111101011000101121212111112222212121112122222221121222112121211212212111121221211222111111111111111111111111111", "positions_angstrom": [[7.743, 0.365, 5.705], [9.655, 6.299, 8.324], [7.18, 1.645, 6.58], [8.322, 5.941, 11.114], [1.966, 5.513, 5.907], [5.443, 3.452, 10.743], [10.245, 7.582, 7.539], [2.068, 9.075, 10.448], [0.795, 10.031, 10.811], [6.762, 8.245, 5.511], [7.498, 1.3, 8.158], [9.392, 1.098, 10.21], [8.402, 5.485, 7.673], [2.879, 8.086, 13.567], [0.429, 5.288, 8.246], [6.816, 3.388, 11.628], [3.124, 0.401, 6.932], [3.268, 7.054, 7.67], [0.075, 7.197, 15.976], [3.989, 4.04, 11.187], [6.826, 6.581, 11.306], [9.973, 4.476, 5.954], [5.217, 6.75, 11.276], [3.301, 9.623, 11.378], [5.882, 6.712, 7.498], [7.323, 0.537, 19.267], [9.094, 6.515, 12.394], [7.237, 10.062, 10.242], [1.796, 0.036, 7.802], [5.55, 1.588, 6.381], [4.544, 6.226, 8.256], [7.525, 9.895, 15.055], [3.195, 3.532, 8.348], [9.133, 6.535, 9.832], [1.487, 3.142, 12.425], [6.404, 3.602, 13.155], [3.197, 3.196, 12.349], [1.057, 1.199, 8.696], [6.973, 10.341, 8.707], [4.412, 6.795, 5.371], [4.245, 4.676, 7.874], [9.366, 8.758, 5.52], [4.045, 2.17, 8.457], [4.327, 5.504, 11.864], [7.913, 9.271, 6.1], [8.308, 4.665, 6.276], [7.144, 5.593, 5.472], [2.264, 9.379, 8.847], [7.216, 0.454, 17.636], [2.872, 6.86, 6.092], [5.365, 10.351, 8.349], [4.718, 6.776, 9.754], [7.734, 9.245, 7.749], [1.717, 7.568, 10.842], [6.051, 6.814, 5.886], [1.08, 2.066, 11.289], [7.751, 3.126, 6.25], [8.218, 0.497, 11.117], [7.215, 5.973, 14.754], [4.524, 10.269, 13.738], [6.408, 5.805, 18.591], [1.903, 3.441, 7.336], [8.002, 4.338, 11.035], [0.908, 4.65, 6.813], [2.257, 3.66, 16.45], [3.92, 9.102, 12.817], [0.64, 10.018, 6.83], [0.274, 8.526, 6.339], [4.538, 0.976, 7.499], [0.503, 1.009, 10.236], [1.712, 7.989, 5.701], [7.374, 1.834, 11.596], [5.624, 2.576, 18.5], [2.132, 5.841, 22.37], [10.104, 2.45, 19.95], [10.105, 2.346, 22.163], [8.14, 9.657, 19.633], [2.133, 9.342, 22.373], [4.456, 2.348, 20.021], [4.82, 5.833, 19.958], [8.905, 4.304, 19.76], [10.202, 5.841, 20.087], [3.599, 5.84, 17.962], [3.599, 9.34, 23.77], [6.263, 0.597, 22.668], [7.378, 2.349, 22.371], [4.85, 5.847, 22.186], [6.263, 7.595, 22.669], [9.036, 7.35, 19.472], [4.894, 0.594, 24.143], [6.032, 4.114, 20.564], [7.709, 4.097, 24.187], [10.202, 9.28, 19.989], [3.48, 0.952, 16.253], [0.561, 0.675, 20.535], [7.376, 9.347, 22.373], [3.555, 4.278, 20.064], [3.598, 2.34, 23.77], [8.855, 2.346, 23.751], [10.148, 7.596, 24.118], [7.707, 0.598, 24.186], [10.104, 5.845, 22.163], [3.598, 5.841, 23.768], [4.85, 9.346, 22.187], [5.462, 8.041, 15.082], [8.921, 10.004, 16.817], [2.45, 7.59, 24.187], [6.095, 0.568, 20.389], [2.451, 4.091, 24.186], [4.894, 7.592, 24.144], [1.019, 0.591, 22.651], [6.077, 7.574, 20.563], [7.23, 7.704, 18.71], [1.019, 4.09, 22.648], [5.669, 9.044, 18.463], [2.45, 0.59, 24.191], [7.186, 3.83, 18.794], [8.855, 5.844, 23.751], [2.233, 4.23, 18.442], [1.464, 9.148, 18.988], [10.149, 4.092, 24.119], [0.729, 7.569, 20.645], [10.146, 0.595, 24.119], [4.894, 4.094, 24.144], [3.54, 7.53, 19.932], [4.851, 2.347, 22.187], [3.6, 0.344, 19.767], [6.003, 1.967, 15.184], [4.622, 9.21, 20.118], [1.702, 7.087, 16.216], [2.133, 2.339, 22.372], [2.301, 7.514, 18.237], [1.018, 7.592, 22.648], [8.854, 9.345, 23.751], [6.861, 4.126, 15.187], [7.378, 5.846, 22.372], [9.551, 1.094, 15.667], [0.858, 4.036, 20.494], [7.709, 7.595, 24.185], [6.263, 4.096, 22.669], [10.104, 9.345, 22.163], [10.089, 0.227, 18.291], [3.375, 8.881, 17.176], [2.375, 5.463, 14.096], [0.999, 5.883, 18.562], [3.658, 2.682, 14.88], [1.312, 2.65, 13.967], [4.867, 4.489, 15.446], [7.627, 7.838, 13.981], [2.971, 3.998, 9.916], [7.878, 3.809, 16.912], [-0.153, 3.463, 15.913], [2.801, 2.357, 18.845], [0.378, 2.892, 18.135], [8.693, 3.385, 14.413], [10.09, 7.709, 14.488], [5.316, 9.958, 16.221], [10.259, 8.446, 16.972], [5.125, 8.043, 12.249], [7.667, 8.274, 16.896], [1.03, 6.638, 12.76], [8.533, 10.217, 12.472], [10.045, 5.67, 16.109], [3.753, 6.532, 15.334], [1.994, 0.514, 17.967], [0.804, 4.534, 12.067], [7.872, 1.333, 14.053], [8.145, 1.928, 19.559]]}, "run_times": ["melt and quench of 2 cells with the learned potential PET-MAD, 64 runs (168 atoms): 2,776 to 5,001 s each on 4 vCPUs (AMD EPYC, Intel Xeon).", "r²SCAN relaxation, 127 runs (168 atoms): 162 to 802 s each on 16 vCPUs (AMD EPYC, Intel Xeon).", "HSE06 single point, 4 runs (168 atoms): 509 to 933 s each on 16 vCPUs (AMD EPYC, Intel Xeon)."]}